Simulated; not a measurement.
{"material": "β-Al₀.₅Ga₁.₅O₃/β-Al₀.₇₅Ga₁.₂₅O₃ on β-Ga₂O₃(010)", "family": "junctions of β-Ga₂O₃'s alloys", "design": {"substrate": "beta-Ga2O3", "face": "010", "first": "beta-Al0.5Ga1.5O3", "second": "beta-Al0.75Ga1.25O3"}, "junction": "β-Al₀.₅Ga₁.₅O₃/β-Al₀.₇₅Ga₁.₂₅O₃ on β-Ga₂O₃(010)", "structure": "β-gallia", "substrate": "β-Ga₂O₃", "face": "(010)", "method": {"program": "dft", "version": "0.2.0 for most permittivities and relaxations of superlattices", "settings": "PAW at 520 eV. Each layer is relaxed in r²SCAN as a strained bulk crystal. Its band edges are those of a dielectric-dependent hybrid, which is PBE0 with its share of exact exchange set once to the inverse of the layer's electronic permittivity in r²SCAN. r²SCAN adds the shifts from a finer k-mesh and from spin–orbit coupling. The potentials at the atoms of an r²SCAN superlattice line up the two layers, whose middles are held while the interfaces relax, and the barriers are the mean of its two interfaces'."}, "check_against_measurements": {"summary": "The barrier for electrons was compared with 10 measured junctions of β-(Al,Ga)₂O₃ on β-Ga₂O₃ (Bhuiyan et al., 2020, 2021 and 2023; Wakabayashi et al., 2018), each a valence offset from photoemission plus measured gaps, with up to 52% Al, which was rounded to eighths. Its mean error was 0.07 eV in a value and 0.12 eV in a change between two junctions, but nine of the ten come from one laboratory and are uncertain by 0.15 to 0.2 eV, and four are on (100), which isn't offered here since its calculated value depends by up to 0.2 eV on where the alloy's cell is cut. The barrier for holes, on which the type of alignment rests, failed its check, and the face's effect, alloys with In or more Al, other substrates and the gaps are unchecked.", "properties": {"barrier for electrons": {"bar": "met", "least_change_taken_as_resolved": "0.2 eV"}}, "failed": {"barrier for holes": "an error in a change of 0.133 eV, against a bar of 0.06 and 0.125 for predicting no change"}}, "warnings": "An alloy is one small ordered cell, the interfaces are undoped, and the atoms don't vibrate. Whether a layer could be grown, or would relax its strain, separate or take another structure, is untested.", "definitions": "The barrier for electrons is the second layer's conduction edge less the first's, and that for holes is the first's valence edge less the second's. Of the four methods, the last is the result, and the only one that the check against measurements speaks of. The substrate only sets the lattice in the plane. Strain is positive under tension, against a lattice that in an alloy is interpolated linearly between calculated ones.", "barriers_from_the_first_layer_into_the_second_eV": {"r²SCAN": {"electrons": 0.255, "holes": -0.028}, "HSE06": {"electrons": 0.246, "holes": -0.001}, "dielectric-dependent hybrid": {"electrons": 0.28, "holes": 0.062}, "that hybrid with spin–orbit coupling": {"electrons": 0.279, "holes": 0.062}}, "calculated_alignment": "between straddling and staggered, as one barrier is under 0.1 eV", "layers": [{"material": "β-Al₀.₅Ga₁.₅O₃", "is_an_ordered_model_of_an_alloy": true, "strains_along_the_cell_vectors_in_the_plane_percent": [0.83, 0.92], "principal_strains_in_the_plane_percent": [0.82, 0.96], "strain_along_the_growth_percent": -0.83, "mean_bonds_A": {"Al–O": 1.945, "Ga–O": 1.995, "Ga–O in tetrahedra": 1.848}, "electronic_permittivity_r2scan": 3.57, "share_of_exact_exchange": 0.28, "orbitals_of_the_edges_r2scan": {"valence": {"O 2p": 0.983, "Ga 4p": 0.006, "Ga 3d": 0.006}, "conduction": {"O 2s": 0.303, "O 2p": 0.046, "Al 3s": 0.075, "Ga 4s": 0.559, "Ga 4p": 0.016}}, "gap_eV": {"r²SCAN": 3.278, "HSE06": 4.406, "dielectric-dependent hybrid": 5.439, "that hybrid with spin–orbit coupling": 5.44}, "structure_before_relaxing_A": {"symbols": ["O", "O", "O", "O", "O", "O", "O", "O", "O", "O", "O", "O", "Al", "Al", "Ga", "Ga", "Ga", "Ga", "Ga", "Ga"], "cell": [[5.809, 0.0, 0.0], [-2.925066, 11.899769, 0.0], [0.0, 0.0, 2.991042]], "positions": [[0.156354, 1.963462, 0.0], [2.764431, 2.05866, 0.0], [0.04208, 5.902285, 0.0], [2.841854, 5.997484, 0.0], [0.119503, 9.841109, 0.0], [2.72758, 9.936307, 0.0], [4.304387, 0.047599, 1.495521], [1.582036, 3.891225, 1.495521], [4.190113, 3.986423, 1.495521], [-1.306179, 7.913346, 1.495521], [1.301898, 8.008545, 1.495521], [-1.420453, 11.85217, 1.495521], [2.990452, 4.045922, 0.0], [-0.106518, 7.853848, 0.0], [1.356015, 1.903963, 1.495521], [1.527919, 9.995806, 1.495521], [4.354899, 1.070979, 0.0], [-1.470965, 10.82879, 0.0], [-0.008432, 4.878905, 1.495521], [2.892366, 7.020864, 1.495521]]}, "structure_after_relaxing_A": {"symbols": ["O", "O", "O", "O", "O", "O", "O", "O", "O", "O", "O", "O", "Al", "Al", "Ga", "Ga", "Ga", "Ga", "Ga", "Ga"], "cell": [[5.809, 0.0, 0.0], [-2.925066, 11.899769, 0.0], [0.0, 0.0, 2.982012]], "positions": [[0.155898, 1.981749, 0.0], [2.794061, 2.137197, 0.0], [0.035914, 5.950538, 0.0], [2.84802, 5.949231, 0.0], [0.089873, 9.762572, 0.0], [2.728036, 9.91802, 0.0], [4.297626, 0.031885, 1.491006], [1.61184, 3.928555, 1.491006], [4.146273, 4.044425, 1.491006], [-1.262339, 7.855344, 1.491006], [1.272094, 7.971214, 1.491006], [-1.413692, 11.867884, 1.491006], [2.977465, 4.0897, 0.0], [-0.093531, 7.810069, 0.0], [1.386395, 1.920402, 1.491006], [1.497539, 9.979367, 1.491006], [4.353545, 1.100213, 0.0], [-1.469611, 10.799557, 0.0], [-0.017654, 4.879998, 1.491006], [2.901588, 7.019771, 1.491006]]}}, {"material": "β-Al₀.₇₅Ga₁.₂₅O₃", "is_an_ordered_model_of_an_alloy": true, "strains_along_the_cell_vectors_in_the_plane_percent": [1.24, 1.39], "principal_strains_in_the_plane_percent": [1.22, 1.45], "strain_along_the_growth_percent": -1.25, "mean_bonds_A": {"Al–O": 1.943, "Ga–O": 1.996, "Ga–O in tetrahedra": 1.851}, "electronic_permittivity_r2scan": 3.47, "share_of_exact_exchange": 0.288, "orbitals_of_the_edges_r2scan": {"valence": {"O 2p": 0.985, "Ga 4p": 0.005}, "conduction": {"O 2s": 0.302, "O 2p": 0.054, "Al 3s": 0.13, "Ga 4s": 0.495, "Ga 4p": 0.018}}, "gap_eV": {"r²SCAN": 3.505, "HSE06": 4.651, "dielectric-dependent hybrid": 5.781, "that hybrid with spin–orbit coupling": 5.781}, "structure_before_relaxing_A": {"symbols": ["O", "O", "O", "O", "O", "O", "O", "O", "O", "O", "O", "O", "Al", "Al", "Al", "Ga", "Ga", "Ga", "Ga", "Ga"], "cell": [[5.809, 0.0, 0.0], [-2.925066, 11.899769, 0.0], [0.0, 0.0, 2.967325]], "positions": [[0.156354, 1.963462, 0.0], [2.764431, 2.05866, 0.0], [0.04208, 5.902285, 0.0], [2.841854, 5.997484, 0.0], [0.119503, 9.841109, 0.0], [2.72758, 9.936307, 0.0], [4.304387, 0.047599, 1.483662], [1.582036, 3.891225, 1.483662], [4.190113, 3.986423, 1.483662], [-1.306179, 7.913346, 1.483662], [1.301898, 8.008545, 1.483662], [-1.420453, 11.85217, 1.483662], [2.990452, 4.045922, 0.0], [-0.106518, 7.853848, 0.0], [1.356015, 1.903963, 1.483662], [1.527919, 9.995806, 1.483662], [4.354899, 1.070979, 0.0], [-1.470965, 10.82879, 0.0], [-0.008432, 4.878905, 1.483662], [2.892366, 7.020864, 1.483662]]}, "structure_after_relaxing_A": {"symbols": ["O", "O", "O", "O", "O", "O", "O", "O", "O", "O", "O", "O", "Al", "Al", "Al", "Ga", "Ga", "Ga", "Ga", "Ga"], "cell": [[5.809, 0.0, 0.0], [-2.925066, 11.899769, 0.0], [0.0, 0.0, 2.95376]], "positions": [[0.21836, 1.962715, 0.0], [2.754704, 2.111545, -0.0], [0.033759, 5.935364, -0.0], [2.833933, 5.91884, 0.0], [0.085036, 9.783703, 0.0], [2.744145, 9.946777, -0.0], [4.305986, 0.058262, 1.47688], [1.589529, 3.864084, 1.47688], [4.138182, 4.002829, 1.47688], [-1.268801, 7.844284, 1.47688], [1.271935, 7.977441, 1.47688], [-1.406892, 11.941722, 1.47688], [2.953981, 4.054633, -0.0], [-0.094406, 7.811038, 0.0], [1.396392, 1.922382, 1.47688], [1.501408, 10.006443, 1.47688], [4.375224, 1.144055, -0.0], [-1.46109, 10.853336, -0.0], [-0.026263, 4.848927, 1.47688], [2.89422, 7.009311, 1.47688]]}}], "superlattice": {"thicknesses_A": {"β-Al₀.₅Ga₁.₅O₃": 10.4, "β-Al₀.₇₅Ga₁.₂₅O₃": 10.3}, "atoms_held": [2, 5, 9, 12, 16, 19, 22, 25, 29, 32, 36, 39, 44, 47, 50, 53, 58, 61, 64, 67, 71, 74, 78, 81, 85, 88, 93, 96, 100, 103, 107, 110, 113, 116, 121, 124, 127, 130, 135, 138], "structure_before_relaxing_A": {"symbols": ["O", "O", "O", "O", "O", "O", "O", "O", "O", "O", "O", "O", "O", "O", "O", "O", "O", "O", "O", "O", "O", "O", "O", "O", "O", "O", "O", "O", "O", "O", "O", "O", "O", "O", "O", "O", "O", "O", "O", "O", "O", "O", "Al", "Al", "Al", "Al", "Al", "Al", "Al", "Ga", "Ga", "Ga", "Ga", "Ga", "Ga", "Ga", "Ga", "Ga", "Ga", "Ga", "Ga", "Ga", "Ga", "Ga", "Ga", "Ga", "Ga", "Ga", "Ga", "Ga", "O", "O", "O", "O", "O", "O", "O", "O", "O", "O", "O", "O", "O", "O", "O", "O", "O", "O", "O", "O", "O", "O", "O", "O", "O", "O", "O", "O", "O", "O", "O", "O", "O", "O", "O", "O", "O", "O", "O", "O", "O", "O", "Al", "Al", "Al", "Al", "Al", "Al", "Al", "Al", "Al", "Al", "Al", "Ga", "Ga", "Ga", "Ga", "Ga", "Ga", "Ga", "Ga", "Ga", "Ga", "Ga", "Ga", "Ga", "Ga", "Ga", "Ga", "Ga"], "cell": [[5.809, 0.0, 0.0], [-2.925066, 11.899769, 0.0], [0.0, 0.0, 20.775202]], "positions": [[0.155898, 1.981749, 0.0], [0.155898, 1.981749, 2.982012], [0.155898, 1.981749, 5.964024], [0.155898, 1.981749, 8.946036], [2.794061, 2.137197, 2.982012], [2.794061, 2.137197, 5.964024], [2.794061, 2.137197, 8.946036], [0.035914, 5.950538, 0.0], [0.035914, 5.950538, 2.982012], [0.035914, 5.950538, 5.964024], [0.035914, 5.950538, 8.946036], [2.84802, 5.949231, 2.982012], [2.84802, 5.949231, 5.964024], [2.84802, 5.949231, 8.946036], [0.089873, 9.762572, 0.0], [0.089873, 9.762572, 2.982012], [0.089873, 9.762572, 5.964024], [0.089873, 9.762572, 8.946036], [2.728036, 9.91802, 2.982012], [2.728036, 9.91802, 5.964024], [2.728036, 9.91802, 8.946036], [4.297626, 0.031885, 1.491006], [4.297626, 0.031885, 4.473018], [4.297626, 0.031885, 7.45503], [1.61184, 3.928555, 1.491006], [1.61184, 3.928555, 4.473018], [1.61184, 3.928555, 7.45503], [1.61184, 3.928555, 10.437042], [4.146273, 4.044425, 1.491006], [4.146273, 4.044425, 4.473018], [4.146273, 4.044425, 7.45503], [-1.262339, 7.855344, 1.491006], [-1.262339, 7.855344, 4.473018], [-1.262339, 7.855344, 7.45503], [-1.262339, 7.855344, 10.437042], [1.272094, 7.971214, 1.491006], [1.272094, 7.971214, 4.473018], [1.272094, 7.971214, 7.45503], [-1.413692, 11.867884, 1.491006], [-1.413692, 11.867884, 4.473018], [-1.413692, 11.867884, 7.45503], [-1.413692, 11.867884, 10.437042], [2.977465, 4.0897, 0.0], [2.977465, 4.0897, 2.982012], [2.977465, 4.0897, 5.964024], [2.977465, 4.0897, 8.946036], [-0.093531, 7.810069, 2.982012], [-0.093531, 7.810069, 5.964024], [-0.093531, 7.810069, 8.946036], [1.386395, 1.920402, 1.491006], [1.386395, 1.920402, 4.473018], [1.386395, 1.920402, 7.45503], [1.497539, 9.979367, 1.491006], [1.497539, 9.979367, 4.473018], [1.497539, 9.979367, 7.45503], [1.497539, 9.979367, 10.437042], [4.353545, 1.100213, 0.0], [4.353545, 1.100213, 2.982012], [4.353545, 1.100213, 5.964024], [4.353545, 1.100213, 8.946036], [-1.469611, 10.799557, 2.982012], [-1.469611, 10.799557, 5.964024], [-1.469611, 10.799557, 8.946036], [-0.017654, 4.879998, 1.491006], [-0.017654, 4.879998, 4.473018], [-0.017654, 4.879998, 7.45503], [2.901588, 7.019771, 1.491006], [2.901588, 7.019771, 4.473018], [2.901588, 7.019771, 7.45503], [2.901588, 7.019771, 10.437042], [0.21836, 1.962715, 11.913922], [0.21836, 1.962715, 14.867682], [0.21836, 1.962715, 17.821442], [2.754704, 2.111545, 11.913922], [2.754704, 2.111545, 14.867682], [2.754704, 2.111545, 17.821442], [2.754704, 2.111545, 0.0], [0.033759, 5.935364, 11.913922], [0.033759, 5.935364, 14.867682], [0.033759, 5.935364, 17.821442], [2.833933, 5.91884, 11.913922], [2.833933, 5.91884, 14.867682], [2.833933, 5.91884, 17.821442], [2.833933, 5.91884, 0.0], [0.085036, 9.783703, 11.913922], [0.085036, 9.783703, 14.867682], [0.085036, 9.783703, 17.821442], [2.744145, 9.946777, 11.913922], [2.744145, 9.946777, 14.867682], [2.744145, 9.946777, 17.821442], [2.744145, 9.946777, 0.0], [4.305986, 0.058262, 10.437042], [4.305986, 0.058262, 13.390802], [4.305986, 0.058262, 16.344562], [4.305986, 0.058262, 19.298322], [1.589529, 3.864084, 13.390802], [1.589529, 3.864084, 16.344562], [1.589529, 3.864084, 19.298322], [4.138182, 4.002829, 10.437042], [4.138182, 4.002829, 13.390802], [4.138182, 4.002829, 16.344562], [4.138182, 4.002829, 19.298322], [-1.268801, 7.844284, 13.390802], [-1.268801, 7.844284, 16.344562], [-1.268801, 7.844284, 19.298322], [1.271935, 7.977441, 10.437042], [1.271935, 7.977441, 13.390802], [1.271935, 7.977441, 16.344562], [1.271935, 7.977441, 19.298322], [1.518174, 0.041953, 13.390802], [1.518174, 0.041953, 16.344562], [1.518174, 0.041953, 19.298322], [2.953981, 4.054633, 11.913922], [2.953981, 4.054633, 14.867682], [2.953981, 4.054633, 17.821442], [-0.094406, 7.811038, 11.913922], [-0.094406, 7.811038, 14.867682], [-0.094406, 7.811038, 17.821442], [-0.094406, 7.811038, 0.0], [1.396392, 1.922382, 10.437042], [1.396392, 1.922382, 13.390802], [1.396392, 1.922382, 16.344562], [1.396392, 1.922382, 19.298322], [1.501408, 10.006443, 13.390802], [1.501408, 10.006443, 16.344562], [1.501408, 10.006443, 19.298322], [4.375224, 1.144055, 11.913922], [4.375224, 1.144055, 14.867682], [4.375224, 1.144055, 17.821442], [-1.46109, 10.853336, 11.913922], [-1.46109, 10.853336, 14.867682], [-1.46109, 10.853336, 17.821442], [-1.46109, 10.853336, 0.0], [-0.026263, 4.848927, 10.437042], [-0.026263, 4.848927, 13.390802], [-0.026263, 4.848927, 16.344562], [-0.026263, 4.848927, 19.298322], [2.89422, 7.009311, 13.390802], [2.89422, 7.009311, 16.344562], [2.89422, 7.009311, 19.298322]]}, "structure_after_relaxing_A": {"symbols": ["O", "O", "O", "O", "O", "O", "O", "O", "O", "O", "O", "O", "O", "O", "O", "O", "O", "O", "O", "O", "O", "O", "O", "O", "O", "O", "O", "O", "O", "O", "O", "O", "O", "O", "O", "O", "O", "O", "O", "O", "O", "O", "Al", "Al", "Al", "Al", "Al", "Al", "Al", "Ga", "Ga", "Ga", "Ga", "Ga", "Ga", "Ga", "Ga", "Ga", "Ga", "Ga", "Ga", "Ga", "Ga", "Ga", "Ga", "Ga", "Ga", "Ga", "Ga", "Ga", "O", "O", "O", "O", "O", "O", "O", "O", "O", "O", "O", "O", "O", "O", "O", "O", "O", "O", "O", "O", "O", "O", "O", "O", "O", "O", "O", "O", "O", "O", "O", "O", "O", "O", "O", "O", "O", "O", "O", "O", "O", "O", "Al", "Al", "Al", "Al", "Al", "Al", "Al", "Al", "Al", "Al", "Al", "Ga", "Ga", "Ga", "Ga", "Ga", "Ga", "Ga", "Ga", "Ga", "Ga", "Ga", "Ga", "Ga", "Ga", "Ga", "Ga", "Ga"], "cell": [[5.809, 0.0, 0.0], [-2.925066, 11.899769, 0.0], [0.0, 0.0, 20.775202]], "positions": [[0.18786, 1.969012, -0.054759], [0.155315, 1.986107, 2.977037], [0.155898, 1.981749, 5.964024], [0.190821, 1.96918, 9.004704], [2.7915, 2.136832, 2.981498], [2.794061, 2.137197, 5.964024], [2.777987, 2.125788, 8.987685], [0.035845, 5.943481, 0.007495], [0.036582, 5.949857, 2.982989], [0.035914, 5.950538, 5.964024], [0.037732, 5.943856, 8.943575], [2.847181, 5.944361, 2.98407], [2.84802, 5.949231, 5.964024], [2.839732, 5.935548, 8.941474], [0.08657, 9.773193, 0.006562], [0.089846, 9.764506, 2.982403], [0.089873, 9.762572, 5.964024], [0.088258, 9.773851, 8.944044], [2.726425, 9.920306, 2.982727], [2.728036, 9.91802, 5.964024], [2.736437, 9.934337, 8.944378], [4.303971, 0.04681, 1.48797], [4.297626, 0.031885, 4.473018], [4.305838, 0.045908, 7.462659], [1.608522, 3.920242, 1.491192], [1.61184, 3.928555, 4.473018], [1.60936, 3.920511, 7.456934], [1.591973, 3.872085, 10.432041], [4.146029, 4.026841, 1.492504], [4.146273, 4.044425, 4.473018], [4.146625, 4.030395, 7.45657], [-1.264295, 7.850915, 1.496325], [-1.262339, 7.855344, 4.473018], [-1.262402, 7.850008, 7.453854], [-1.264923, 7.848008, 10.42428], [1.272524, 7.974853, 1.491729], [1.272094, 7.971214, 4.473018], [1.273093, 7.975088, 7.458144], [-1.412632, 11.874973, 1.501047], [-1.413692, 11.867884, 4.473018], [-1.410847, 11.87453, 7.448457], [-1.405109, 11.933162, 10.421744], [2.967518, 4.07242, 0.008207], [2.975595, 4.082682, 2.984235], [2.977465, 4.0897, 5.964024], [2.968416, 4.07261, 8.944094], [-0.093323, 7.811797, 2.983274], [-0.093531, 7.810069, 5.964024], [-0.092965, 7.812102, 8.941505], [1.37778, 1.918966, 1.475384], [1.386395, 1.920402, 4.473018], [1.379192, 1.918837, 7.469685], [1.49872, 9.990992, 1.490968], [1.497539, 9.979367, 4.473018], [1.500374, 9.988717, 7.457852], [1.501961, 9.994605, 10.430719], [4.364398, 1.122083, -0.001285], [4.352409, 1.105095, 2.984582], [4.353545, 1.100213, 5.964024], [4.366312, 1.121348, 8.953136], [-1.470458, 10.799762, 2.983783], [-1.469611, 10.799557, 5.964024], [-1.464337, 10.827504, 8.953062], [-0.021726, 4.874378, 1.49682], [-0.017654, 4.879998, 4.473018], [-0.020515, 4.876638, 7.452237], [2.898563, 7.016217, 1.494851], [2.901588, 7.019771, 4.473018], [2.899559, 7.017619, 7.456497], [2.898319, 7.0129, 10.427145], [0.222056, 1.954505, 11.91686], [0.21836, 1.962715, 14.867682], [0.219369, 1.957593, 17.815139], [2.759284, 2.112008, 11.909575], [2.754704, 2.111545, 14.867682], [2.756637, 2.111625, 17.82063], [2.774283, 2.12308, -0.036791], [0.037031, 5.938291, 11.907238], [0.033759, 5.935364, 14.867682], [0.034623, 5.936706, 17.821965], [2.833336, 5.926274, 11.907509], [2.833933, 5.91884, 14.867682], [2.833235, 5.924311, 17.823799], [2.84027, 5.933751, 0.010604], [0.084895, 9.780963, 11.908989], [0.085036, 9.783703, 14.867682], [0.084536, 9.781138, 17.821786], [2.745293, 9.946124, 11.909042], [2.744145, 9.946777, 14.867682], [2.745391, 9.944072, 17.821876], [2.73618, 9.934449, 0.006503], [4.303036, 0.043454, 10.43442], [4.306399, 0.057413, 13.38989], [4.305986, 0.058262, 16.344562], [4.300846, 0.043273, 19.294171], [1.589858, 3.86412, 13.38681], [1.589529, 3.864084, 16.344562], [1.591437, 3.871297, 19.297126], [4.138366, 4.026684, 10.428728], [4.137491, 4.007971, 13.386705], [4.138182, 4.002829, 16.344562], [4.138464, 4.021862, 19.299852], [-1.266951, 7.842319, 13.387534], [-1.268801, 7.844284, 16.344562], [-1.266395, 7.847133, 19.303912], [1.273949, 7.976996, 10.429067], [1.273168, 7.979092, 13.389278], [1.271935, 7.977441, 16.344562], [1.272688, 7.975979, 19.299834], [1.521006, 0.040199, 13.387757], [1.518174, 0.041953, 16.344562], [1.517994, 0.034934, 19.306342], [2.955965, 4.062522, 11.906218], [2.953981, 4.054633, 14.867682], [2.954685, 4.061607, 17.823704], [-0.093916, 7.811067, 11.908081], [-0.094406, 7.811038, 14.867682], [-0.094536, 7.809689, 17.822454], [-0.093627, 7.811378, 0.009041], [1.402876, 1.92352, 10.447653], [1.397691, 1.922741, 13.393336], [1.396392, 1.922382, 16.344562], [1.402194, 1.9251, 19.282463], [1.502927, 10.00414, 13.388268], [1.501408, 10.006443, 16.344562], [1.500856, 9.995319, 19.298568], [4.377899, 1.136789, 11.908724], [4.375224, 1.144055, 14.867682], [4.376408, 1.139886, 17.82338], [-1.459746, 10.85331, 11.908591], [-1.46109, 10.853336, 14.867682], [-1.460543, 10.852298, 17.822289], [-1.465089, 10.828514, -0.002279], [-0.020633, 4.857729, 10.423847], [-0.025242, 4.852776, 13.386153], [-0.026263, 4.848927, 16.344562], [-0.021391, 4.85571, 19.304321], [2.89473, 7.009736, 13.389103], [2.89422, 7.009311, 16.344562], [2.897037, 7.013188, 19.302205]]}}, "run_times": ["r²SCAN relaxation of a strained layer in the DFT code, 2 runs (20 atoms): 41 to 44 s each on 16 vCPUs (AMD EPYC).", "r²SCAN bands and permittivity of a strained layer in the DFT code, 2 runs (20 atoms): 255 to 293 s each on 16 vCPUs (AMD EPYC).", "r²SCAN, HSE06, dielectric-dependent hybrid and spin–orbit levels of a strained layer in the DFT code, 2 runs (20 atoms): 68 to 111 s each on 16 vCPUs (AMD EPYC, Intel Xeon).", "r²SCAN relaxation of the superlattice (140 atoms): 84 s on 16 vCPUs (AMD EPYC)."]}